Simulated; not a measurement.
{"material": "Au(111) on SrMoO₄(112) (scheelite structure)", "family": "metal films on oxides and halides", "design": {"metal": "Au(111)", "substrate": "SrMoO4(112)"}, "interface": "Au(111) on SrMoO₄(112) (scheelite structure)", "metal_structure": "fcc", "model": "A clean film on a clean face, at 0 K. It is strained to a common cell with at least six of its atoms to a layer, and never to a smaller one or a multiple of that, even where the two lattices match, so it usually meets the face at many different sites. The work of adhesion is the work to part them, or twice the metal's surface energy if that is less. The contact angle follows from it by the Young–Dupré equation.", "method": "r²SCAN+rVV10 with PAW at 450 eV, in the DFT code. The learned potential PET-MAD searched for the face's reconstruction and the film's placing, and DFT relaxed the lowest that it found, with the ceramic's lower half held and the film's outer layers rigid. There is no dipole correction. Each material's crystal and surface energy, and an insulator's band edges, were calculated once beforehand, and aren't among this design's timed runs.", "check_against_measurements": {"summary": "The work of adhesion was compared with published wetting, mostly read at second hand (Harding 1970, Ogino 1973, Li 1992, Gladkikh 2015, and others). Nearly all is of liquid drops, whose works were divided by 0.78, the median ratio of the liquids' measured tensions to the calculated surface energies. On 46 pairs, changes were 0.73 J/m² off, against 0.84 for predicting none, but changes of substrate alone were no better than predicting none, and Fe, Co and Ni on silica came out about 1 J/m² too low. So the least change is supported only for a change of metal. A single contact angle, fitted to all pairs, does better, at 0.60. Pairs that reacted in the laboratory were left out, though some are allowed here, such as Ti on MgO. The angle was not scored, and the height and the barrier are unchecked. Three pairs that were found later, on Y₂O₃ and BaTiO₃, were missed by 0.4 to 0.6 J/m², and leave those figures nearly as they are. Only 16 of the listed crystals were compared, so the rest are unchecked, as are films of Sb, Bi and compounds.", "properties": {"work of adhesion": {"bar": "missed, with an error in a change of 0.73 J/m² where at most 0.45 was allowed, and 73% of signs right where 80% were needed", "least_change_taken_as_resolved": "0.8 J/m²"}}, "failed": {"a work of adhesion's change between two substrates": "an error in a change of 0.68 J/m², against a bar of 0.45 and 0.60 for predicting no change"}}, "warnings": ["There is no Hubbard U, and no spin unless the metal is a magnet, so electrons that pass to the oxide's cations are poorly described."], "work_of_adhesion_J_per_m2": 0.53, "work_to_part_J_per_m2": 0.53, "work_to_part_before_sides_relax_J_per_m2": 0.61, "work_to_part_by_PET_MAD_J_per_m2": 0.14, "given_back_as_sides_relax_J_per_m2": {"film": 0.03, "ceramic": 0.05}, "contact_angle_degrees": 124, "metal_surface_energy_J_per_m2": 1.22, "ceramic_surface_energy_mean_of_both_faces_J_per_m2": 0.75, "first_layer_above_highest_ceramic_atom_angstrom": 1.93, "first_layer_to_nearest_ceramic_atom": {"Au–O": {"least_angstrom": 2.26, "mean_angstrom": 3.15, "film_atoms": 15, "film_atoms_near_the_least": 2, "near_means_within_angstrom": 0.35}, "Au–Sr": {"least_angstrom": 3.46, "mean_angstrom": 4.09, "film_atoms": 15, "film_atoms_near_the_least": 7, "near_means_within_angstrom": 0.35}, "Au–Mo": {"least_angstrom": 3.59, "mean_angstrom": 4.23, "film_atoms": 15, "film_atoms_near_the_least": 5, "near_means_within_angstrom": 0.35}}, "in_the_top_angstrom_of_a_cell_of_the_bare_face": "2 O", "area_angstrom2": 107.5, "film_principal_strains": [0.0109, -0.0258], "angle_as_laid_between_film_shortest_in_plane_bond_and_face_shortest_repeat_degrees": 0.0, "k_mesh": [3, 3, 1], "electron_barrier_with_HSE06_edges_eV": 1.96, "ceramic_HSE06_gap_on_its_mesh_eV": 5.23, "barrier_range_over_the_middle_atoms_eV": 0.53, "barrier_definition": "The bulk's HSE06 conduction edge, lined up on the electrostatic potential at the slab's middle atoms, less the slab's r²SCAN+rVV10 Fermi level. The range is the span of those atoms' line-ups. That span is between single sites of a thin, relaxed slab, and isn't the mean's error. In 173 test designs the innermost atoms alone moved the mean by at most about 0.25 eV.", "bulk_HSE06_and_r2SCAN_edges_seconds_on_16_CPUs": 236, "crystals": ["SrMoO₄ is indexed in I41/a, with a = 5.385 Å, c = 11.894 Å, as DFT relaxed it. It started from the Crystallography Open Database's entry 4001303, which PET-MAD relaxed first."], "structure_relaxed_by_PET_MAD": {"cell_angstrom": [[-7.615, 7.061, 0.0], [-7.615, -7.061, 0.0], [0.0, 0.0, 30.028]], "elements": ["O", "O", "O", "O", "O", "O", "O", "O", "Sr", "Sr", "Mo", "Mo", "Sr", "Sr", "Mo", "Mo", "O", "O", "O", "O", "O", "O", "O", "O", "O", "O", "O", "O", "O", "O", "O", "O", "Mo", "Mo", "Sr", "Sr", "Sr", "Sr", "Mo", "Mo", "O", "O", "O", "O", "O", "O", "O", "O", "O", "O", "O", "O", "O", "O", "O", "O", "Sr", "Sr", "Mo", "Mo", "Sr", "Sr", "Mo", "Mo", "O", "O", "O", "O", "O", "O", "O", "O", "Au", "Au", "Au", "Au", "Au", "Au", "Au", "Au", "Au", "Au", "Au", "Au", "Au", "Au", "Au", "Au", "Au", "Au", "Au", "Au", "Au", "Au", "Au", "Au", "Au", "Au", "Au", "Au", "Au", "Au", "Au", "Au", "Au", "Au", "Au", "Au", "Au", "Au", "Au", "Au", "Au", "Au", "Au", "Au", "Au", "Au", "Au", "Au", "Au", "Au", "Au", "Au", "Au", "Au", "Au", "Au", "Au", "Au", "Au", "Au"], "positions_angstrom": [[-9.287, -0.771, 5.5], [-1.672, -0.771, 5.5], [-8.986, -4.62, 6.338], [-8.986, 2.441, 6.338], [-7.15, 4.608, 6.568], [-7.15, -2.454, 6.568], [-6.095, 1.98, 6.823], [-6.095, -5.081, 6.823], [-3.707, 2.868, 7.239], [-11.322, 2.868, 7.239], [-9.571, -0.568, 7.163], [-1.956, -0.568, 7.163], [-13.449, -0.481, 7.258], [-5.834, -0.481, 7.258], [-7.544, -4.057, 7.159], [-7.544, 3.004, 7.159], [-3.451, 0.44, 7.301], [-11.066, 0.44, 7.301], [-10.024, -2.161, 7.852], [-2.409, -2.161, 7.852], [-0.489, 0.089, 7.988], [-8.104, 0.089, 7.988], [-5.3, 4.401, 8.649], [-5.3, -2.66, 8.649], [-7.912, -4.037, 8.914], [-7.912, 3.024, 8.914], [-5.249, 0.282, 9.538], [-12.864, 0.282, 9.538], [-3.442, 2.499, 9.692], [-11.057, 2.499, 9.692], [-9.989, -0.118, 10.152], [-2.374, -0.118, 10.152], [-5.711, 4.433, 10.372], [-5.711, -2.628, 10.372], [-7.615, -6.159, 10.372], [-7.615, 0.902, 10.372], [-9.519, -2.629, 10.372], [-9.519, 4.433, 10.372], [-3.808, 0.902, 10.372], [-11.423, 0.902, 10.372], [-7.134, 5.463, 10.62], [-7.133, -1.597, 10.622], [-6.077, 2.85, 11.093], [-6.076, -4.211, 11.093], [-11.898, -2.01, 11.226], [-4.282, -2.011, 11.226], [-9.198, -4.737, 11.84], [-9.196, 2.321, 11.859], [-4.208, 0.93, 12.1], [-11.822, 0.931, 12.101], [-9.04, -1.796, 12.714], [-9.034, 5.249, 12.723], [-7.117, 0.435, 12.908], [-14.734, 0.432, 12.909], [-6.095, 4.896, 13.47], [-6.094, -2.161, 13.475], [-11.321, -1.232, 13.571], [-3.705, -1.23, 13.57], [-9.577, -4.715, 13.584], [-9.58, 2.351, 13.601], [-5.78, 2.45, 13.601], [-5.784, -4.608, 13.603], [-7.581, -1.164, 13.533], [-7.579, 5.893, 13.539], [-11.028, -3.698, 13.89], [-11.027, 3.374, 13.9], [-2.331, 0.737, 14.175], [-9.972, 0.75, 14.201], [-8.14, -4.122, 14.418], [-8.139, 2.927, 14.445], [-7.984, -0.98, 15.21], [-7.967, 6.066, 15.223], [-12.666, 5.32, 17.181], [-10.176, 3.91, 17.251], [-15.211, 9.567, 17.213], [-12.684, 8.165, 17.131], [-15.212, 3.898, 17.275], [-12.693, 2.5, 17.142], [-10.171, 1.098, 17.248], [-15.204, 6.751, 17.358], [-17.763, 2.504, 17.252], [-15.204, 1.113, 17.288], [-12.666, -0.311, 17.175], [-17.814, 5.315, 17.267], [-10.2, 6.753, 17.252], [-15.214, -1.744, 17.36], [-20.296, 3.907, 17.159], [-13.568, 6.735, 19.7], [-11.043, 5.322, 19.723], [-8.495, 3.909, 19.7], [-13.57, 9.557, 19.682], [-16.12, 5.313, 19.72], [-13.563, 3.907, 19.7], [-11.04, 2.496, 19.715], [-16.112, 8.151, 19.695], [-18.665, 3.906, 19.726], [-16.12, 2.497, 19.726], [-13.562, 1.084, 19.713], [-18.656, 6.735, 19.724], [-18.665, 1.087, 19.716], [-16.125, -0.318, 19.722], [-13.567, -1.741, 19.697], [-14.441, 8.135, 22.161], [-11.903, 6.723, 22.161], [-9.365, 5.311, 22.161], [-6.826, 3.898, 22.161], [-16.98, 6.723, 22.161], [-14.441, 5.311, 22.161], [-11.903, 3.898, 22.161], [-9.365, 2.486, 22.161], [-19.518, 5.311, 22.161], [-16.98, 3.898, 22.161], [-14.441, 2.486, 22.161], [-11.903, 1.074, 22.161], [-19.518, 2.486, 22.161], [-16.98, 1.074, 22.161], [-14.441, -0.338, 22.161], [-12.749, 5.311, 24.528], [-10.211, 3.898, 24.528], [-15.287, 9.547, 24.528], [-12.749, 8.135, 24.528], [-15.287, 3.898, 24.528], [-12.749, 2.486, 24.528], [-10.211, 1.074, 24.528], [-15.287, 6.723, 24.528], [-17.826, 2.486, 24.528], [-15.287, 1.074, 24.528], [-12.749, -0.338, 24.528], [-17.826, 5.311, 24.528], [-10.211, 6.723, 24.528], [-15.287, -1.751, 24.528], [-20.364, 3.898, 24.528]]}, "structure_relaxed_by_DFT": {"cell_angstrom": [[-7.615, 7.061, 0.0], [-7.615, -7.061, 0.0], [0.0, 0.0, 30.028]], "elements": ["O", "O", "O", "O", "O", "O", "O", "O", "Sr", "Sr", "Mo", "Mo", "Sr", "Sr", "Mo", "Mo", "O", "O", "O", "O", "O", "O", "O", "O", "O", "O", "O", "O", "O", "O", "O", "O", "Mo", "Mo", "Sr", "Sr", "Sr", "Sr", "Mo", "Mo", "O", "O", "O", "O", "O", "O", "O", "O", "O", "O", "O", "O", "O", "O", "O", "O", "Sr", "Sr", "Mo", "Mo", "Sr", "Sr", "Mo", "Mo", "O", "O", "O", "O", "O", "O", "O", "O", "Au", "Au", "Au", "Au", "Au", "Au", "Au", "Au", "Au", "Au", "Au", "Au", "Au", "Au", "Au", "Au", "Au", "Au", "Au", "Au", "Au", "Au", "Au", "Au", "Au", "Au", "Au", "Au", "Au", "Au", "Au", "Au", "Au", "Au", "Au", "Au", "Au", "Au", "Au", "Au", "Au", "Au", "Au", "Au", "Au", "Au", "Au", "Au", "Au", "Au", "Au", "Au", "Au", "Au", "Au", "Au", "Au", "Au", "Au", "Au"], "positions_angstrom": [[-9.287, -0.771, 5.5], [-1.672, -0.771, 5.5], [-8.986, -4.62, 6.338], [-8.986, 2.441, 6.338], [-7.15, 4.608, 6.568], [-7.15, -2.454, 6.568], [-6.095, 1.98, 6.823], [-6.095, -5.081, 6.823], [-3.707, 2.868, 7.239], [-11.322, 2.868, 7.239], [-9.571, -0.568, 7.163], [-1.956, -0.568, 7.163], [-13.449, -0.481, 7.258], [-5.834, -0.481, 7.258], [-7.544, -4.057, 7.159], [-7.544, 3.004, 7.159], [-3.451, 0.44, 7.301], [-11.066, 0.44, 7.301], [-10.024, -2.161, 7.852], [-2.409, -2.161, 7.852], [-0.489, 0.089, 7.988], [-8.104, 0.089, 7.988], [-5.3, 4.401, 8.649], [-5.3, -2.66, 8.649], [-7.912, -4.037, 8.914], [-7.912, 3.024, 8.914], [-5.249, 0.282, 9.538], [-12.864, 0.282, 9.538], [-3.442, 2.499, 9.692], [-11.057, 2.499, 9.692], [-9.989, -0.118, 10.152], [-2.374, -0.118, 10.152], [-5.711, 4.433, 10.372], [-5.711, -2.628, 10.372], [-7.615, -6.159, 10.372], [-7.615, 0.902, 10.372], [-9.519, -2.629, 10.372], [-9.519, 4.433, 10.372], [-3.808, 0.902, 10.372], [-11.423, 0.902, 10.372], [-7.137, 5.462, 10.63], [-7.135, -1.596, 10.633], [-6.062, 2.843, 11.08], [-6.061, -4.219, 11.078], [-11.899, -1.998, 11.217], [-4.28, -2.002, 11.214], [-9.188, -4.741, 11.8], [-9.184, 2.316, 11.83], [-4.199, 0.934, 12.102], [-11.807, 0.937, 12.104], [-9.064, -1.79, 12.661], [-9.052, 5.256, 12.688], [-7.112, 0.426, 12.876], [-14.712, 0.429, 12.853], [-6.095, 4.875, 13.408], [-6.092, -2.186, 13.396], [-11.326, -1.225, 13.583], [-3.713, -1.216, 13.574], [-9.561, -4.708, 13.544], [-9.565, 2.357, 13.57], [-5.757, 2.436, 13.6], [-5.758, -4.622, 13.595], [-7.58, -1.19, 13.459], [-7.569, 5.887, 13.468], [-11.012, -3.693, 13.842], [-11.005, 3.386, 13.86], [-2.29, 0.742, 14.14], [-9.949, 0.762, 14.192], [-8.128, -4.089, 14.365], [-8.126, 2.944, 14.412], [-7.986, -1.034, 15.129], [-7.936, 6.085, 15.146], [-12.661, 5.295, 17.005], [-10.18, 3.893, 17.093], [-15.202, 9.544, 17.065], [-12.674, 8.145, 16.918], [-15.204, 3.88, 17.13], [-12.693, 2.475, 16.99], [-10.166, 1.074, 17.074], [-15.176, 6.748, 17.232], [-17.764, 2.481, 17.085], [-15.193, 1.091, 17.148], [-12.661, -0.326, 16.979], [-17.83, 5.289, 17.113], [-10.212, 6.733, 17.1], [-15.196, -1.788, 17.237], [-20.29, 3.885, 16.981], [-13.554, 6.728, 19.506], [-11.038, 5.313, 19.515], [-8.504, 3.898, 19.508], [-13.568, 9.548, 19.472], [-16.128, 5.301, 19.506], [-13.56, 3.906, 19.493], [-11.045, 2.487, 19.503], [-16.123, 8.144, 19.497], [-18.668, 3.895, 19.518], [-16.13, 2.489, 19.514], [-13.558, 1.071, 19.505], [-18.65, 6.73, 19.509], [-18.672, 1.084, 19.504], [-16.134, -0.321, 19.509], [-13.551, -1.746, 19.501], [-14.474, 8.145, 21.887], [-11.936, 6.733, 21.887], [-9.398, 5.32, 21.887], [-6.859, 3.908, 21.887], [-17.013, 6.733, 21.887], [-14.474, 5.32, 21.887], [-11.936, 3.908, 21.887], [-9.398, 2.496, 21.887], [-19.551, 5.32, 21.887], [-17.013, 3.908, 21.887], [-14.474, 2.496, 21.887], [-11.936, 1.084, 21.887], [-19.551, 2.496, 21.887], [-17.013, 1.084, 21.887], [-14.474, -0.329, 21.887], [-12.782, 5.32, 24.254], [-10.244, 3.908, 24.254], [-15.32, 9.557, 24.254], [-12.782, 8.145, 24.254], [-15.32, 3.908, 24.254], [-12.782, 2.496, 24.254], [-10.244, 1.084, 24.254], [-15.32, 6.733, 24.254], [-17.859, 2.496, 24.254], [-15.32, 1.084, 24.254], [-12.782, -0.329, 24.254], [-17.859, 5.32, 24.254], [-10.244, 6.733, 24.254], [-15.32, -1.741, 24.254], [-20.397, 3.908, 24.254]]}, "run_times": ["search of a film's placings with PET-MAD (132 atoms): 145 s on 16 vCPUs (AMD EPYC).", "r²SCAN+rVV10 relaxation of a slab, 5 runs (60 to 132 atoms): 75 to 689 s each on 16 vCPUs (AMD EPYC).", "r²SCAN+rVV10 levels of a slab (132 atoms): 164 s on 16 vCPUs (AMD EPYC)."]}